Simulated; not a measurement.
{"step": "cyclo[C(CH3)CH2CH2CH2CH2]* → cyclo[C(CH3)CH2CH2CH2CH]* + H*", "face": "Rh(211)", "about": "Part of a network of reactions for the thermal atomic layer deposition of Rh on itself. The slab was cut from the crystal at rev-vdW-DF2's lattice (a = 3.811 Å), and is 8.4 Å thick, with its lowest 50% of atoms held. It has (111) terraces three atoms wide, between (100) steps. In rev-vdW-DF2's tests of this slab with Cl, CO and an adatom, a finer k-mesh than the energies' moved an energy of adsorption by up to 0.02 eV (1.3%), a wider cell (where the site was the same) by 0.006 eV (0.4%), and more held layers by 0.03 eV (1.7%), where the percentages are of those energies' mean size. The clean slab has no moment in rev-vdW-DF2, but r²SCAN+rVV10 has a magnetic state that is 2 meV an atom lower, which isn't used.", "method": "Plane-wave PAW DFT in our DFT code. rev-vdW-DF2 made the structures and vibrations, from starts that learned potentials proposed, and r²SCAN+rVV10, optB88-vdW and RPBE are single points on those structures. optB88-vdW is close kin to rev-vdW-DF2, so their agreement shows little, and RPBE has no dispersion, so it binds large fragments too weakly. A star marks what is adsorbed. Each fragment is alone in its cell on a clean face, where a film that grows is crowded and rough. Energies are electronic, with no zero-point energy unless they say so. The slab is Rh72, with its lowest 36 atoms held, in a cell of 1.07 nm² by 25 Å, with a dipole correction. Its k-mesh is 2×2 shifted for structures and 3×3 for energies, which are extrapolated from a Gaussian smearing of 0.2 eV. Each energy had a search for lower electronic states. rev-vdW-DF2's also tested for a magnet, and the other methods have spin only where it found one. Wavenumbers are with the slab held still, so by the reduced mass the stretch of a bond to one of its atoms is too low, by up to about half where that atom is much the lighter. Reactants and products are each at their lowest found, and apart, from runs that aren't among those timed here. Atoms count as bonded within 1.22 times the sum of their covalent radii plus 0.1 Å, and hollows of different stacking aren't told apart.", "search": "The learned potential PET-MAD began 18 scans and 40 guesses with the bonds half made, and refined the lowest, which it also tried at 24 other places. Another learned potential climbed from 32 copies of the lowest tops. DFT tried 4 of the lowest paths, and a lower one may exist. Moves between sites and conformers are taken to be faster than the step. One calculator jumped between all these structures, which is the likely cause of any warning on its trajectory's energy.", "known_errors": ["Against 15 barriers of small molecules on Ru, Rh, Ir and NiAl, derived from measurements (three are those of functionals that match molecular beams, one of them RPBE), the mean absolute error was 0.41 eV (46% of the mean size) in rev-vdW-DF2, 0.50 (55%) in r²SCAN+rVV10, 0.35 (39%) in optB88-vdW and 0.16 (18%) in RPBE. On average rev-vdW-DF2 put the 7 from the gas 0.56 eV (77%) too low, the 5 splittings on the surface 0.29 eV (31%) too low and the 3 recombinations 0.28 eV (22%) too high. In rev-vdW-DF2, 29 differences between them of over 0.2 eV (0.87 on average) were 58% off, and 86% had the right sign. So rev-vdW-DF2 missed our pass mark (0.2 eV and 25%, with differences under 50% off and 85% right in sign). RPBE met it. Trends between faces are barely tested. No measured case had a halogen, a precursor or a large ligand, or was on Mo or a silicide.", "A random 162 steps were searched again on PET-MAD alone, about three times as hard and from another seed. In rev-vdW-DF2 its top was over 0.1 eV lower (about 14% of a typical barrier) in 24, and that much higher in 11. Only 10 of the lower ones were converged saddles that lead to the products, and those were at most 0.5 eV lower.", "As a test of the program alone, VASP made r²SCAN+rVV10 single points on the same structures for 1099 steps of smaller fragments without spin. Its barriers differed from our DFT code's by a mean 0.004 eV (0.6% of their mean size), and by at most 0.03."], "outcome": "The top is a saddle that was converged on DFT's forces, with a negative curvature along its mode. DFT relaxations from its two sides gave the structures before and after it. Those could stop at 0.05 eV/Å, so either may be a shelf and no true minimum.", "top_above_the_reactants_eV": {"rev-vdW-DF2": 0.02, "r²SCAN+rVV10": 0.01, "optB88-vdW": 0.03, "RPBE": 0.04, "range": "0.03 eV, of values near zero (0.02 eV without RPBE)"}, "reaction_energy_eV": {"rev-vdW-DF2": -0.68, "r²SCAN+rVV10": -0.73, "optB88-vdW": -0.67, "RPBE": -0.62, "range": "0.11 eV, 16% of their mean size (0.06 eV without RPBE)", "signs": "agree"}, "rates": {"about": "By transition-state theory, at kT/h over the highest in free energy of the top and the two sides, with no tunnelling, diffusion or count of equivalent paths. Where two fragments meet, a constant is per site, and is to be multiplied by both coverages. The adsorbate's atoms vibrate harmonically on a rigid slab, with imaginary modes and those under 50 cm⁻¹ raised to that, which understates the entropy of what is loosely bound.", "°C": [200, 300, 400], "forward": {"rev-vdW-DF2_zero_point_change_to_the_top_eV": -0.07, "rev-vdW-DF2_prefactor_over_the_top_at_300_°C_per_s": "6.3e+12", "log10_rate_constant_per_s": {"rev-vdW-DF2": [13.0, 13.1, 13.1], "r²SCAN+rVV10": [13.0, 13.1, 13.1], "optB88-vdW": [13.0, 13.1, 13.1], "RPBE": [13.0, 13.0, 13.0], "range": [0.0, 0.1, 0.1], "range_without_RPBE": [0.0, 0.0, 0.0]}}, "backward": {"rev-vdW-DF2_zero_point_change_to_the_top_eV": 0.0, "rev-vdW-DF2_prefactor_over_the_top_at_300_°C_per_s": "5.8e+12", "log10_rate_constant_per_s": {"rev-vdW-DF2": [5.0, 6.5, 7.5], "r²SCAN+rVV10": [4.5, 6.0, 7.1], "optB88-vdW": [5.1, 6.5, 7.5], "RPBE": [5.6, 6.9, 7.8], "range": [1.1, 0.9, 0.7], "range_without_RPBE": [0.6, 0.5, 0.4]}}}, "in_rev-vdW-DF2": {"apart": {"cyclo[C(CH3)CH2CH2CH2CH2]*": "C to 1 Rh (×2); H to 1 Rh", "cyclo[C(CH3)CH2CH2CH2CH]*": "C to 1 Rh; C to 2 Rh; H to 1 Rh", "H*": "H to 2 Rh"}, "along_the_path": {"before": {"eV_against_the_top_on_the_structures_mesh": -0.02, "parting_C6–H7_Å": 1.25, "bonded": "C to 1 Rh (×2); H to 1 Rh"}, "top": {"eV_against_the_top_on_the_structures_mesh": 0.0, "parting_C6–H7_Å": 1.44, "bonded": "C to 1 Rh (×2); H to 2 Rh"}, "after": {"eV_against_the_top_on_the_structures_mesh": -0.35, "parting_C6–H7_Å": 2.76, "bonded": "C to 1 Rh (×2); H to 2 Rh"}}, "at_the_top": {"bonds_to_the_slab_Å": {"C5–Rh(s)": [2.14], "C6–Rh(s)": [2.27], "H7–Rh(s)": [1.75, 1.93]}, "own_bonds_Å": {"C1–C5": 1.51, "C5–C6": 1.46, "C6–C9": 1.53, "C9–C12": 1.54, "C5–C15": 1.52, "C12–C15": 1.54}, "bader_charge_e": 0.01, "bader_charges_e": {"C1": 0.02, "C5": -0.07, "C6": -0.08, "C9": 0.05, "C12": 0.03, "C15": 0.01}, "work_function_eV": {"clean": 5.15, "with_it": 4.18}, "d_band_centre_of_the_bonded_atoms_when_clean_eV": -1.59, "largest_move_of_a_slab_atom_Å": 0.17, "wavenumbers_cm-1": "491i 44 59 69 155 190 206 231 251 326 339 518 560 599 710 787 833 840 895 901 965 975 1010 1039 1075 1102 1121 1180 1187 1213 1235 1270 1294 1325 1352 1417 1418 1418 1426 1432 1449 2527 2880 2889 2892 2922 2962 2975 3000 3005 3011", "structure_Å": "C1 0.00 0.00 2.62; H2 0.30 -1.01 2.31; H3 -0.07 0.02 3.73; H4 -1.01 0.20 2.22; C5 0.99 1.04 2.16; C6 2.43 0.82 2.29; H7 3.11 0.44 1.08; H8 2.74 -0.12 2.77; C9 3.11 2.11 2.73; H10 4.08 2.28 2.25; H11 3.29 2.03 3.82; C12 2.08 3.21 2.43; H13 2.16 4.07 3.11; H14 2.23 3.59 1.40; C15 0.73 2.50 2.53; H16 -0.08 3.02 1.92; H17 0.31 2.53 3.56; Rh(s) 1.66 0.78 0.15; Rh(s) 3.79 -1.01 -0.01"}}, "run_times": ["a search for a fragment's poses with the learned potential PET-MAD (89 atoms): 995 s on 16 vCPUs (Intel Xeon).", "a search for a step's saddles with the learned potential PET-MAD (89 atoms): 484 s on 16 vCPUs (AMD EPYC).", "rev-vdW-DF2 search for a saddle and its ends in our DFT code, with the learned potential PET-MAD choosing the steps, 2 runs (89 atoms): 756 to 1,112 s each on 16 vCPUs (AMD EPYC, Intel Xeon).", "rev-vdW-DF2 relaxation of a slab in our DFT code (72 atoms): 34 s on 16 vCPUs (AMD EPYC).", "rev-vdW-DF2 single point on a slab in our DFT code, with a search for lower electronic states, 3 runs (72 to 89 atoms): 25 to 478 s each on 16 vCPUs (AMD EPYC, Intel Xeon).", "r²SCAN+rVV10 single point on a slab in our DFT code, with a search for lower electronic states, 2 runs (72 to 89 atoms): 122 to 315 s each on 16 vCPUs (AMD EPYC).", "optB88-vdW single point on a slab in our DFT code, with a search for lower electronic states, 2 runs (72 to 89 atoms): 38 to 79 s each on 16 vCPUs (AMD EPYC).", "RPBE single point on a slab in our DFT code, with a search for lower electronic states, 2 runs (72 to 89 atoms): 29 to 85 s each on 16 vCPUs (AMD EPYC).", "searches for saddles and their ends with a learned potential, and not DFT (89 atoms): 23 s on one shared H100.", "rev-vdW-DF2 force constants of an adsorbate by finite differences in our DFT code, 3 runs (89 atoms): 607 to 1,186 s each on 16 vCPUs (AMD EPYC)."]}